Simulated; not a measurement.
{"formula": "Sr2Rh6As5", "space_group": "I4/mmm", "property": "relaxed structure and formation energy", "method": {"name": "r²SCAN", "program": "dft", "known_error": "On compounds other than oxides and halides in our tests, it missed measured formation enthalpies by 0.06 eV per atom and volumes by 1.6% on average. Its competing phases and elements may have used any of our builds. Put on one zero, their energies agreed within 0.13 meV per atom in nine of ten, but about one magnetic run in fifty ended in another state."}, "notes": ["A learned potential took the relaxation's first steps, and DFT finished it. No distortion of lower symmetry was looked for, except any that an order of spins or orbitals brings, so the crystal may be unstable against one.", "The hull is built from a list of measured and predicted phases of these elements, in the same method. Most of those were relaxed by a learned potential and then loosely by DFT, which in a few left the potential's cell as it was.", "In our tests the cohesive energies of 22 transition metals missed by 0.4 eV per atom on average, and a compound carries its elements' errors in proportion.", "The states at the Fermi level are averaged over about 0.1 eV.", "A label such as Rh1 counts that element's sites, in the structure's order.", "The formation energy is relative to fcc Sr (ferromagnetic in r²SCAN, unlike the real metal; the moments lower that metal by about 8 meV per Sr atom), fcc Rh and black As (not its usual form).", "Our list of phases has no other structure of this formula, so none was compared."], "structure": {"cell": {"a": 4.038, "c": 30.123}, "sites": [["Sr", "4e", 0, 0, 0.1466], ["Rh", "4d", 0, 0.5, 0.25], ["Rh", "8g", 0, 0.5, 0.0486], ["As", "2a", 0, 0, 0], ["As", "4e", 0, 0, 0.2957], ["As", "4e", 0, 0, 0.4069]], "relaxed_in": "r²SCAN", "before_relaxation": {"source": "a guess, made by putting other elements into another crystal's structure, and relaxing or resizing it with learned potentials", "space_group": "I4/mmm", "cell": {"a": 4.049, "c": 29.973}, "sites": [["Sr", "4e", 0, 0, 0.1475], ["Rh", "4d", 0, 0.5, 0.25], ["Rh", "8g", 0, 0.5, 0.0484], ["As", "2a", 0, 0, 0], ["As", "4e", 0, 0, 0.2954], ["As", "4e", 0, 0, 0.4072]]}}, "values": {"formation_energy_eV_per_atom": -0.808, "energy_above_hull_meV_per_atom": 1, "cohesive_energy_eV_per_atom": 4.7, "band_gap_eV": 0.0, "states_at_fermi_level_per_eV_per_atom": 0.44, "unenhanced_sommerfeld_coefficient_mJ_per_K2_per_mol_of_atoms": 1.05, "density_g_per_cm3": 7.89, "volume_Å3_per_atom": 18.89, "magnetic_order": "none", "dimensions_of_bonding": 3, "is_polar": false, "nearest_neighbours_Å": {"Rh–As": 2.42, "Sr–As": 3.28}, "neighbours": {"Sr": "8 As (4 at 3.28 and 4 at 3.34 Å) [SrAs₈ cube]", "Rh1": "4 As at 2.44 Å and 4 Rh at 2.86 Å [RhAs₄ tetrahedron]", "Rh2": "4 As (2 at 2.42 and 2 at 2.49 Å) and 5 Rh (4 at 2.86 and 1 at 2.93 Å) [RhAs₄ tetrahedron]", "As1": "8 Rh at 2.49 Å", "As2": "4 Rh at 2.44 Å and 4 Sr at 3.34 Å", "As3": "4 Rh at 2.42 Å and 4 Sr at 3.28 Å"}, "shortest_distances_of_other_pairs_Å": {"Sr–Rh": 3.58}, "lowest_mixture_of_other_formulas": [{"formula": "SrRh4As3", "space_group": "P4/mmm", "share_of_atoms": 0.615, "formation_energy_eV_per_atom": -0.758, "structure_is_from": "Alexandria"}, {"formula": "SrRh2As2", "space_group": "I4/mmm", "share_of_atoms": 0.385, "formation_energy_eV_per_atom": -0.89, "structure_is_from": "the Materials Project"}], "energy_above_that_mixture_meV_per_atom": 1}, "notes_on_the_results": {"notes": ["Through its 8 As, Sr shares faces with 4 Sr, edges with 4 Sr and 8 Rh, and corners with 16 Rh. Through its 4 As, Rh1 shares edges with 4 Sr and 4 Rh, and corners with 8 Sr and 4 Rh (Rh–As–Rh 111°). Through its 4 As, Rh2 shares edges with 2 Sr and 5 Rh, and corners with 4 Sr and 10 Rh (Rh–As–Rh 108 to 180°).", "The relaxed crystal is itself among the listed phases, one built by analogy with a form of Sr₂Cu₆P₅.", "No lower state came from starting with parallel or opposed spins."]}, "run_times": {"relaxation_and_ground_state": ["The learned potential PET-MAD, first guess at the structure, which DFT may not use (13 atoms): 16 s on 4 vCPUs (AMD EPYC).", "r²SCAN single point, 8 runs (13 atoms): from 7 s (144 k-points, light settings) to 24 s (144 k-points, spin-polarised, light settings) on 4 vCPUs (AMD EPYC), summing to 2.0 min.", "r²SCAN single point, 3 runs (26 atoms, spin-polarised, light settings): from 17 s (72 k-points) to 43 s (100 k-points) on 16 vCPUs (AMD EPYC), summing to 90 s.", "r²SCAN relaxation (13 atoms, 243 k-points, 5 steps): 15 s on 16 vCPUs (AMD EPYC).", "r²SCAN single point with band energies (13 atoms, 200 k-points, bands at 106 k-points): 17 s on 16 vCPUs (AMD EPYC).", "Together these used 42 vCPU-minutes."]}}